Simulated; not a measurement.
{"formula": "C6H10Cl2N2", "space_group": "P-1", "property": "Bader charges", "method": {"name": "r²SCAN+rVV10, with Bader's analysis of the density", "program": "our DFT code", "known_error": "In our tests on over 100 crystals, our DFT code's and VASP's mean charges of an element differed by 0.01 e in the median, and by about 0.3 e at most, in perchlorates, where our DFT code's match a calculation with all the electrons."}, "notes": ["Sites are numbered by element in the order of the structure's list, and are given only where an element's atoms differ by 0.05 e or more.", "A Bader charge is not an oxidation state: in a salt it's usually smaller, and in an alloy it also counts how the atoms share the space.", "Our own script averages the atoms' charges, and gives any maximum of the density on a bond between two like atoms of a non-metal or metalloid to those atoms.", "The remaining notes are on the crystal's structure and ground state.", "In a crystal of molecules, the gap in r²SCAN+rVV10 was typically 35 to 45% narrower than by G₀W₀ in our tests."], "structure": {"cell": {"a": 7.02, "b": 7.266, "c": 8.76, "alpha": 79.04, "beta": 70.16, "gamma": 69.4}, "sites": [["C", "2i", 0.2007, 0.1285, 0.0816], ["C", "2i", 0.2323, 0.1002, 0.3672], ["C", "2i", 0.2363, 0.0141, 0.236], ["C", "2i", 0.2612, 0.9833, 0.5061], ["C", "2i", 0.2675, 0.8115, 0.2508], ["C", "2i", 0.2947, 0.7013, 0.3923], ["H", "2i", 0.0371, 0.1513, 0.0829], ["H", "2i", 0.1064, 0.4248, 0.1325], ["H", "2i", 0.2042, 0.2569, 0.3651], ["H", "2i", 0.2326, 0.3798, 0.9356], ["H", "2i", 0.2586, 0.0404, 0.6127], ["H", "2i", 0.2693, 0.7401, 0.1522], ["H", "2i", 0.3046, 0.0444, 0.9768], ["H", "2i", 0.3101, 0.709, 0.6226], ["H", "2i", 0.3156, 0.545, 0.4136], ["H", "2i", 0.3727, 0.3201, 0.0714], ["N", "2i", 0.2311, 0.3248, 0.0542], ["N", "2i", 0.2909, 0.7893, 0.5148], ["Cl", "2i", 0.1493, 0.3879, 0.7116], ["Cl", "2i", 0.3656, 0.7048, 0.8513]], "relaxed_in": "r²SCAN+rVV10", "starting_structure": "a measured one from the Crystallography Open Database"}, "values": {"mean_charges_e": {"C": 0.21, "H": 0.28, "N": -1.27, "Cl": -0.77}, "charges_of_unlike_sites_e": {"C1": 0.28, "C2": 0.02, "C3": -0.03, "C4": 0.48, "C5": 0.02, "C6": 0.51, "H1": 0.13, "H2": 0.49, "H3": 0.12, "H4": 0.49, "H5": 0.17, "H6": 0.14, "H7": 0.1, "H8": 0.52, "H9": 0.16, "H10": 0.49, "N1": -1.17, "N2": -1.37}, "mean_basin_volumes_Å3": {"C": 9.8, "H": 4.4, "N": 12.8, "Cl": 33.7}}, "ground_state": {"method": "r²SCAN+rVV10", "program": "our DFT code", "energy_above_hull_meV_per_atom": 167, "magnetic_order": "none"}, "notes_on_the_results": {"notes": ["The remaining notes are on the crystal's structure and ground state.", "Its volume ends 5% smaller than in the measured structure from which it began. The calculation leaves out thermal and zero-point expansion.", "Another structure of this formula, a measured one (COD 7101077) in space group P-1 too, made of separate Cl and C₆H₁₀N₂ groups whose atoms are bonded differently, lies 20 meV per atom below the crystal."]}, "run_times": {"this_property": ["Our DFT code, r²SCAN+rVV10 single point with Bader charges (40 atoms, 120 k-points): 16 s on 16 vCPUs (AMD EPYC)."]}}